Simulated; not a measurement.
{"formula": "ScMg2Ge", "space_group": "P4/mmm", "property": "plasma frequency and Fermi velocity", "method": {"name": "r²SCAN", "program": "The DFT code and BoltzTraP2 26.3.1", "known_error": "In our tests on 28 metals, its plasma frequencies missed the measured ones by 13% in the median and were mostly too high, most of all in the magnets Fe and FeSn, at 1.7 and 2.6 times the measured."}, "notes": ["BoltzTraP2 interpolated the bands from 245 irreducible k-points. The sums over the Fermi surface are at 300 K, without spin–orbit coupling. The plasma frequency is Drude's, unscreened. All electrons are taken to have one mean free path λ, which isn't calculated. Correlations that make electrons heavier are left out."], "values": {"plasma_frequency_eV": 4.82, "rms_fermi_velocity_1e5_m_per_s": 7.04, "resistivity_times_mean_free_path_1e-16_ohm_m2": 15.5, "lowest_plasma_frequency_eV": 4.32, "highest_plasma_frequency_eV": 5.05, "resistivity_times_mean_free_path_along_best_axis_1e-16_ohm_m2": 14.6, "resistivity_times_mean_free_path_along_worst_axis_1e-16_ohm_m2": 17.6}, "structure": {"cell": {"a": 4.171, "c": 4.452}, "sites": [["Sc", "1a", 0, 0, 0], ["Mg", "2e", 0, 0.5, 0.5], ["Ge", "1c", 0.5, 0.5, 0]], "relaxed_in": "r²SCAN", "starting_structure": "a calculated one from the Alexandria database"}, "ground_state": {"method": "r²SCAN", "program": "dft", "energy_above_hull_meV_per_atom": 102, "magnetic_order": "none"}, "notes_on_the_results": {"notes": ["The plasma frequency is 5.05 eV in the ab plane and 4.32 along c, with a root mean square of 4.82. On their own k-mesh, these sums have 0.35 states per eV and atom at the Fermi level.", "The resistivity times λ is 14.6 × 10⁻¹⁶ Ω m² in the ab plane and 17.6 along c, with a harmonic mean of 15.5."]}, "run_times": {"this_property": ["r²SCAN single point with band energies, 3 runs (4 atoms, 588 k-points): from 5 s (bands at 245 k-points) to 12 s (bands at 100 k-points) on 4 vCPUs, summing to 24 s.", "BoltzTraP2, band interpolation and Boltzmann transport, 2 runs (4 atoms): 10 s (4 bands, 100 irreducible k-points) and 11 s (5 bands, 245 irreducible k-points) on 4 vCPUs (AMD EPYC).", "Together these used 3.0 vCPU-minutes."]}}